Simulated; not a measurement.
{"formula": "ZnBeGe2N4", "space_group": "I-4", "property": "point defect", "of": {"defect": "Al on Be's site"}, "method": {"name": "DD-RSH-CAM supercell at one k-point, with the atoms held where r²SCAN left them after a search in PBEsol, and corrected for its size", "program": "VASP 6.6.1, with our DFT code for the band gap and the permittivities, and pydefect 0.10.1 for the correction", "known_error": "Seventeen donors' levels were 0.19 eV from measured ones on average, but the six deeper than 0.1 eV were 0.4 off and the worst 1.7."}, "notes": ["Charges from +1 to −1 were calculated, in a supercell of 80 atoms whose images lie 9.7 Å apart. There, at one mean-value k-point, away from Γ, VASP relaxed ten defect structures with PBEsol, and then, with r²SCAN, the best at each charge that the defect held. A relaxation stops, often at its first step in the second functional, once it is predicted to gain under 4 meV more in the first or 8 meV in the second, and that gain is counted. One that runs out of steps may have up to 50 meV left. The size correction (after Kumagai and Oba) uses a static permittivity of 9.7 to 9.8 by axis.", "Only the nearest neighbours are listed, so longer bonds may be left out.", "A shallow level's depth isn't the hybrid's own, since the model takes its mass and permittivity from the study in r²SCAN.", "The remaining notes are on the crystal's structure and ground state.", "The gap in r²SCAN is typically 20 to 30% too narrow, by our tests."], "values": {"host_band_gap_eV": 4.36, "stable_charges": [1, 0], "transition_levels": [{"charges": "+1/0", "above_valence_band_eV": 4.32, "below_conduction_band_eV": 0.04, "kind": "shallow donor"}]}, "structure": {"cell": {"a": 4.352, "c": 8.648}, "sites": [["Zn", "2a", 0, 0, 0], ["Be", "2c", 0, 0.5, 0.25], ["Ge", "2b", 0, 0, 0.5], ["Ge", "2d", 0, 0.5, 0.75], ["N", "8g", 0.2286, 0.2429, 0.3658]], "relaxed_in": "r²SCAN", "starting_structure": "a calculated one from the Open Quantum Materials Database"}, "ground_state": {"method": "r²SCAN", "program": "our DFT code", "energy_above_hull_meV_per_atom": 38, "magnetic_order": "none"}, "notes_on_the_results": {"notes": ["VASP then ran DD-RSH-CAM on three of the defect's structures and on the perfect cell, with the atoms held. Those are the states that were stable in r²SCAN or might become so, and the hybrid hasn't tested any other charge. The valence-band top is the perfect cell's highest level, moved by r²SCAN's step from its k-point to the true top, and the gap of 4.4 eV is DD-RSH-CAM's by our DFT code. DD-RSH-CAM's share of exact exchange falls from 100% at short range to 19% at long range, which is the inverse of the crystal's electronic permittivity, and is half way between at 0.3 Å.", "As the Fermi level rises through the gap, the defect's charge goes from +1 to 0. (+1/0) is shallow: no deeper state of its electron was found, and a hydrogen-like model with a calculated band mass of 0.27 free-electron masses binds it by roughly 0.039 eV. No negative state was found to be stable in the gap (though the crossing (+1/−1) lies only 0.43 eV inside the conduction band).", "Counting from the valence-band top, the study from r²SCAN's energies, in HSE06's gap of 3.8 eV, has (+1/0) shallow, about 0.039 eV from the conduction-band bottom by a hydrogen-like model.", "At a charge of +1, it has 4 N at 1.87 Å, where Be had 4 N at 1.80 Å.", "In DD-RSH-CAM some of the charge is in a band at a charge of 0, so that state is left out.", "At a charge of −1 the extra electrons spread widely from each of the search's usual starting structures that settled in PBEsol, whose conduction band lies too low. So three distorted starting structures were relaxed again at a k-point where that band lies 0.90 eV higher. The lowest structure that kept those electrons localised was relaxed in r²SCAN at the usual k-point, and kept them there too.", "These further numbers aren't settled. A state at a charge of 0 isn't counted, since some of the charge is in a band. If it is counted, then by DD-RSH-CAM's own states, at +1, 0 and −1, (+1/0) lies 0.35 eV inside the conduction band. The energy of so spread an electron depends on the cell. At its one k-point, the perfect crystal's lowest empty level lies 0.94 eV above the conduction-band bottom, and the electron gains up to 0.36 eV by exchange with itself."]}, "run_times": {"this_property": ["Our DFT code, r²SCAN DFPT permittivity and Born charges with their ground state (8 atoms, 6×6×6 k-mesh, further k-points of its own for the field's response): 12 s on 16 vCPUs (AMD EPYC).", "Our DFT code, RPA@r²SCAN dielectric matrix at one q-point with its ground state (8 atoms, 9 k-points, 735 empty bands, 150 eV screening cutoff): 13 s on 4 vCPUs (AMD EPYC).", "Our DFT code, DD-RSH-CAM single point (8 atoms, 128 k-points): 19 s on 16 vCPUs (AMD EPYC).", "Our DFT code, r²SCAN single point (8 atoms, 128 k-points): 4 s on 4 vCPUs (AMD EPYC 9R45).", "Our DFT code, HSE06 single point (8 atoms, 128 k-points): 15 s on 16 vCPUs (AMD EPYC).", "Our DFT code, r²SCAN single point with band energies (8 atoms, 245 k-points, bands at 4 k-points): 8 s on 4 vCPUs (AMD EPYC).", "Our DFT code, r²SCAN DFPT Γ-point phonons, permittivity and Born charges with their ground state (8 atoms, 6×6×6 k-mesh, further k-points of its own for the field's response): 18 s on 16 vCPUs (AMD EPYC).", "pydefect, finite-size charge corrections, 12 runs: 2 s each on 4 vCPUs (AMD EPYC), summing to 24 s.", "Its runs, timed or not, include those on the perfect crystal, and the semilocal search for the defect's structures."]}}